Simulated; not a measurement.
{"formula": "Ba2SrTeO6", "space_group": "R-3", "property": "point defect", "of": {"defect": "K on Ba's site"}, "method": {"name": "r²SCAN supercell at one k-point, searched from several starting structures in PBEsol, relaxed in VASP, given its energies by single points in our DFT code, corrected for its size, and set against HSE06's band edges", "program": "VASP 6.6.1 for the supercells' structures, with our DFT code for their energies, our DFT code for the band edges and the permittivity, and pydefect 0.10.1 for the correction", "known_error": "Twenty-four acceptors' levels were 0.26 eV from measured ones on average, and mostly too deep, and localised holes were up to 0.8 eV too deep; formation energies were 0.5 eV off for Schottky and Frenkel pairs, nearly all in halides, and a like calculation of neutral oxygen vacancies was 0.8 eV off. All those tests but the oxygen vacancies' had VASP's energies for the supercells, and not our DFT code's. The cells weren't relaxed again in our DFT code, which would usually change the energies only slightly. A capture's relaxation and emission peak are more sensitive to that."}, "notes": ["Charges from +1 to −1 were calculated, in a supercell of 60 atoms whose images lie 10.4 Å apart. There, at one mean-value k-point, away from Γ, VASP relaxed nine defect structures with PBEsol, and then, with r²SCAN, the best at each charge that the defect held. A relaxation stops, often at its first step in the second functional, once it is predicted to gain under 4 meV more in the first or 8 meV in the second, and that gain is counted. One that runs out of steps may have up to 50 meV left. The size correction (after Kumagai and Oba) uses a static permittivity of 15.0 to 19.5 by axis.", "This K has no valence electron left to give once the defect's charge is −1, so at +1 the further holes are on the host's atoms. Only the nearest neighbours are listed, so longer bonds may be left out. HSE06 often makes so wide a gap too narrow, by a few tenths of an eV or, in the widest, by over 2 eV, so levels may lie further from one edge or both than is given, and one just inside the true gap may be missed. The edges' error also passes into the formation energies of charged states, and of those with a shallow or localised carrier.", "The remaining notes are on the crystal's structure and ground state.", "The gap in r²SCAN is typically 20 to 30% too narrow, by our tests."], "caution": "Some of these results are doubtful; see the notes after them.", "values": {"host_band_gap_eV": 5.28, "stable_charges": null, "transition_levels": [{"charges": "+1/0", "above_valence_band_eV": null, "below_conduction_band_eV": null}, {"charges": "0/-1", "above_valence_band_eV": 1.03, "below_conduction_band_eV": 4.25, "kind": "hole localised at the defect"}], "formation_energy_with_fermi_level_at_valence_band_top_eV": {"+1": null, "0": 1.0, "-1": 2.03}, "formation_energy_with_fermi_level_in_mid_gap_eV": -0.61, "growth_for_these_energies": {"favours_the_defect": "most", "chemical_potentials_from_elements_at_0_K_eV": {"K": -1.99, "Ba": -5.5}, "in_equilibrium_with": ["O₂ gas at 1000 K and 1 bar", "solid Sr₃TeO₆ from the Materials Project", "solid K₂TeO₄ from our own calculations", "solid K₄TeO₅ from OQMD"]}, "unpaired_electrons": {"+1": null, "0": 1, "-1": 0}, "capture_of_a_carrier": {"charge_before": 0, "captures": "electron", "zero_phonon_line_eV": 4.25, "relaxation_energy_eV": 1.38, "mean_phonon_energy_meV": 51, "huang_rhys_factor": 26.8, "classical_barrier_to_nonradiative_capture_eV": 1.5, "emission_peak_if_radiative_eV": 2.88, "emission_width_at_300_K_eV": 0.72}}, "structure": {"cell": {"a": 6.113, "c": 14.745}, "sites": [["Ba", "6c", 0, 0, 0.2516], ["Sr", "3a", 0, 0, 0], ["Te", "3b", 0, 0, 0.5], ["O", "18f", 0.0399, 0.4721, 0.2422]], "relaxed_in": "r²SCAN", "starting_structure": "a calculated one from the Materials Project"}, "ground_state": {"method": "r²SCAN", "program": "our DFT code", "energy_above_hull_meV_per_atom": 0, "magnetic_order": "none"}, "notes_on_the_results": {"notes": ["Aligned by the mean electrostatic potential, HSE06's valence-band top lies 0.80 eV below r²SCAN's, and its conduction-band bottom 0.24 eV above r²SCAN's, whose gap is 4.24 eV with the supercell's settings. These values leave out spin–orbit coupling, which hardly changes the ground state's gap. Unless it is said below, a deep level stays put while those edges move, so its depth changes by that edge's shift.", "The formation energies and levels are from single points in our DFT code with r²SCAN, at the same k-point, on the structures that VASP relaxed: the perfect cell's and the defect's at charges of +1 and −1, and also as the trapped hole distorts it. The elements' energies are our DFT code's too, as the chemical potentials are. The structures, the spins, the orbitals that decide which states count and the relaxation that follows a capture are VASP's. So are r²SCAN's own gap and band edges above, and the energy by which the perfect crystal traps a carrier, which therefore compares only roughly with the energies here.", "The level (+1/0) isn't settled, since if the localised hole comes out too deep, it comes out too near the valence band. At the level (0/−1) the hole is localised on a pair of O that were 2.71 Å apart. Its energy is taken from the orbital that it empties, in the distorted cell with that orbital filled, since r²SCAN would spread it out, and moves with the valence-band top from r²SCAN to HSE06.", "At a charge of −1, it has 12 O at 2.89 to 3.37 Å, where Ba had 12 O at 2.78 to 3.36 Å. At a charge of +1, it has 11 O at 2.72 to 3.36 Å, where Ba had 12 O at 2.78 to 3.36 Å (of which 1 O is now 3.62 Å away), and lies 0.3 Å off the site, and one O atom has moved 0.8 Å towards the defect's site, and two O have formed a bond of 1.53 Å. At a charge of 0 the defect has the localised hole. It is shared by two O, which close from 2.71 to 2.35 Å and hold 50% and 40% of its orbital.", "At a charge of 0 the defect can capture an electron from the conduction-band bottom, which frees 4.25 eV. The atoms then move, by 4.4 amu^½ Å in mass-weighted distance, and give 1.38 eV to phonons, so the emission peaks at 2.88 eV. Of that relaxation, 0.41 eV is the correction for the cell's size, mostly for the ions' polarisation beyond it. The motion and its forces are only those within the cell. By the forces that set off that motion, the phonons' mean energy is 51 meV, and so the Huang–Rhys factor is 27. That makes the band 0.63 eV wide at half its height in the cold, and 0.72 eV at 300 K. The two states' parabolas cross 1.5 eV up, which is the classical barrier to capture without light. Any error in HSE06's gap passes into these energies. Stiff modes rule the phonons' mean energy, so the Huang–Rhys factor is a lower bound. The electron is taken from its band's edge, though by this method it first traps itself in this crystal, by 0.79 eV, which would lower the zero-phonon line by as much. In our tests in GaN, this method's emission peaks were 0.15 to 0.9 eV too low.", "By this method a hole also traps itself in the perfect crystal, by 0.64 eV, so no more than the rest of its depth binds it to the defect.", "O₂ is taken as no richer than at 1000 K and 1 bar, and all else is at 0 K. With the Fermi level less than 3.25 eV below the conduction-band bottom its energy is below zero, so it would form until it had pushed the Fermi level back.", "With two or more holes, this defect may have a lower structure than the search found, since two O atoms can then bond, and not every pair was tried. So the values that this is likeliest to change aren't given, and the others are for the structures that were found.", "At one or more charges, the potentials at the distant atoms, on which the correction for the supercell's size is aligned, disagree among themselves. So that correction is unusually uncertain there, and the values that it's likeliest to spoil aren't given."]}, "run_times": {"this_property": ["Our DFT code, r²SCAN single point, 5 runs: from 6 s (10 atoms, 4×4×4 k-mesh) to 36 s (60 atoms, 1 k-point) on 4 vCPUs, summing to 1.7 min.", "Our DFT code, HSE06 single point with band energies (10 atoms, 3×3×3 k-mesh, bands at 4 k-points): 30 s on 16 vCPUs (AMD EPYC).", "Our DFT code, r²SCAN single point with band energies, 2 runs (10 atoms, 5×5×5 k-mesh): 5 s (bands at 16 k-points) and 7 s (bands at 4 k-points) on 4 vCPUs.", "Our DFT code, r²SCAN DFPT Γ-point phonons, permittivity and Born charges with their ground state (10 atoms, 4×4×4 k-mesh, further k-points of its own for the field's response): 24 s on 16 vCPUs (AMD EPYC).", "pydefect, finite-size charge corrections, 18 runs: 2 to 3 s each on 4 vCPUs, summing to 42 s.", "Its runs, timed or not, include those on the perfect crystal, and any on an element, but not those behind its hull of competing phases."]}}